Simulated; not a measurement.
{"material": "amorphous Nb₀.₈Ti₀.₂O₁.₄₆N₀.₆₃ on 4H-SiC", "family": "amorphous insulators on GaN and silicon carbide", "design": {"channel": "4H-SiC", "host": "Nb", "guest": "Ti", "share": 0.2, "nitrogen": 0.3}, "what": "one cell of amorphous Nb₀.₈Ti₀.₂O₁.₄₆N₀.₆₃", "formula": "Nb28Ti7N22O51", "method": "Quenched from the melt with the learned potential PET-MAD, which also gave the vibrations, and relaxed with its cell in r²SCAN (our DFT code). The gap with vibrations is from one snapshot, so its difference from the gap at rest is noisy. A gap is at Γ. It passes over one filled level for every 20 anions, and up to as many empty ones that are spread over fewer than ten atoms. The optical permittivity is from r²SCAN in VASP.", "check_against_measurements": {"summary": "Barriers for holes were compared with 18 photoemission values from three groups, mostly of simple oxides on GaN. A change of insulator within one group's values was 0.63 eV off, against 1.03 eV for predicting no change, but among the metal oxides alone it was hardly better than predicting no change. Barriers for electrons failed the same check (1.6 eV off, no better than no change), and oxynitrides, the interface's own dipole and the other properties are unchecked.", "properties": {"barrier for holes": {"bar": "missed, with an error in a change of 0.63 eV, where 0.5 was allowed and predicting no change gives 1.03", "least_change_taken_as_resolved": "0.65 eV"}}, "failed": {"barrier for electrons": "an error in a change of 1.63 eV, against a bar of 0.50 and 1.60 for predicting no change"}}, "known_limit": "Against 12 measured cases on GaN and SiC, ten of this method's conduction edges were within about 0.8 eV, as often high as low. MgO's was about 3 eV too low, and that of an oxide of Al and Ti 1.5 eV too high. So a change in the barrier for electrons between insulators was no better than predicting none.", "caveats": ["By our own rule, a cell is partly crystallised if its cations' strongest Bragg peak is over half a perfect crystal's. Glassy ones have 0.15 to 0.4 of it, and some lie between.", "The hybrid's gaps of these glasses can miss those of real films by about 2 eV either way. Silica's is 9.9 eV against a measured 8.9 (Afanas'ev and Stesmans, 2000), and MgO's barriers on GaN are 2.3 eV for holes and 0.1 for electrons, against a measured 1.2 and 2.8 (Supardan and colleagues, 2019)."], "quench_ps": 14.1, "partly_crystallised": false, "gap_ev": {"r2scan": 2.544, "hse06": 3.385, "dielectric_dependent_pbe0": 3.569, "dielectric_dependent_pbe0_with_vibrations": 3.414}, "cations": {"Nb": {"anions_around": 5.429, "median_bond_angstrom": 2.007}, "Ti": {"anions_around": 5.143, "median_bond_angstrom": 1.917}}, "largest_force_left_ev_angstrom": 0.05, "structure_from_learned_potential": {"lattice_angstrom": [[11.952, 0.0, 0.0], [0.0, 11.952, 0.0], [0.0, 0.0, 11.952]], "sites_fractional": [["Ti", 0.8134, 0.3899, 0.1566], ["Nb", 0.7749, 0.8121, 0.4837], ["Ti", 0.1672, 0.4824, 0.7947], ["N", 0.9665, 0.2825, 0.6219], ["Nb", 0.7265, 0.1058, 0.4567], ["O", 0.547, 0.7008, 0.1783], ["Nb", 0.806, 0.924, 0.2438], ["O", 0.7235, 0.6764, 0.5512], ["N", 0.1044, 0.8298, 0.7292], ["O", 0.1679, 0.3252, 0.7529], ["O", 0.1275, 0.9501, 0.9031], ["Nb", 0.0847, 0.3573, 0.2958], ["O", 0.6866, 0.19, 0.999], ["O", 0.8099, 0.2421, 0.4495], ["O", 0.9393, 0.6968, 0.8577], ["O", 0.2267, 0.4276, 0.3325], ["O", 0.598, 0.1923, 0.5388], ["O", 0.7778, 0.1096, 0.6225], ["Nb", 0.6914, 0.5026, 0.9368], ["Nb", 0.1144, 0.3487, 0.5807], ["Nb", 0.9105, 0.5646, 0.7565], ["Nb", 0.0675, 0.4215, 0.0458], ["O", 0.1551, 0.6392, 0.8084], ["N", 0.553, 0.4028, 0.9042], ["Ti", 0.1385, 0.6985, 0.6453], ["N", 0.747, 0.554, 0.7866], ["N", 0.9943, 0.8285, 0.0103], ["Nb", 0.4741, 0.1467, 0.4266], ["Nb", 0.3923, 0.4524, 0.9266], ["O", 0.1586, 0.0067, 0.1507], ["N", 0.4889, 0.5023, 0.3041], ["O", 0.0756, 0.583, 0.0633], ["N", 0.7559, 0.5361, 0.2432], ["O", 0.4247, 0.5926, 0.9796], ["O", 0.3139, 0.6289, 0.1855], ["O", 0.9314, 0.0792, 0.9859], ["O", 0.9934, 0.301, 0.9721], ["Nb", 0.1832, 0.0809, 0.2907], ["O", 0.2966, 0.684, 0.6268], ["Nb", 0.6463, 0.4502, 0.3249], ["Nb", 0.9283, 0.154, 0.7013], ["O", 0.9949, 0.0221, 0.6241], ["N", 0.2595, 0.0923, 0.7449], ["O", 0.4369, 0.2908, 0.3891], ["N", 0.5634, 0.1657, 0.793], ["Nb", 0.6654, 0.2162, 0.6919], ["Nb", 0.534, 0.2417, 0.9297], ["O", 0.1999, 0.1814, 0.9964], ["N", 0.4964, 0.1928, 0.0976], ["O", 0.8376, 0.2292, 0.1343], ["O", 0.7256, 0.797, 0.322], ["Nb", 0.1222, 0.0003, 0.7429], ["O", 0.7726, 0.8844, 0.8896], ["O", 0.8915, 0.8412, 0.5838], ["O", 0.1606, 0.4974, 0.6325], ["N", 0.5972, 0.1113, 0.337], ["O", 0.8091, 0.2119, 0.8084], ["O", 0.1859, 0.9706, 0.5791], ["N", 0.3709, 0.265, 0.9102], ["N", 0.9734, 0.4125, 0.1844], ["O", 0.9904, 0.6416, 0.6491], ["Nb", 0.4525, 0.5528, 0.1469], ["O", 0.1083, 0.7693, 0.5065], ["O", 0.123, 0.7744, 0.2216], ["Nb", 0.0243, 0.8968, 0.4999], ["Nb", 0.323, 0.2533, 0.0821], ["Nb", 0.6394, 0.1725, 0.1638], ["N", 0.0506, 0.1374, 0.8009], ["O", 0.7044, 0.0171, 0.1662], ["N", 0.0168, 0.3961, 0.4447], ["O", 0.9408, 0.964, 0.1769], ["O", 0.6034, 0.5191, 0.0901], ["O", 0.211, 0.4418, 0.9397], ["Nb", 0.0953, 0.7768, 0.8835], ["Ti", 0.3702, 0.4284, 0.3802], ["Nb", 0.1823, 0.6888, 0.1225], ["O", 0.8212, 0.0477, 0.3504], ["O", 0.5362, 0.573, 0.6433], ["N", 0.2164, 0.2403, 0.5385], ["O", 0.6583, 0.3685, 0.6811], ["O", 0.8578, 0.4748, 0.625], ["N", 0.0882, 0.2028, 0.2988], ["N", 0.7316, 0.6519, 0.9979], ["O", 0.2191, 0.7637, 0.9867], ["O", 0.0093, 0.4738, 0.8379], ["N", 0.6759, 0.3204, 0.2361], ["Nb", 0.0372, 0.9768, 0.0507], ["Nb", 0.6941, 0.6665, 0.159], ["Nb", 0.2791, 0.0965, 0.5774], ["Ti", 0.216, 0.2088, 0.8464], ["N", 0.7087, 0.4482, 0.474], ["O", 0.3377, 0.4918, 0.7727], ["O", 0.4337, 0.0785, 0.5714], ["O", 0.3172, 0.0777, 0.3997], ["N", 0.3854, 0.41, 0.0934], ["O", 0.1751, 0.3519, 0.1339], ["Nb", 0.8358, 0.7789, 0.9636], ["Nb", 0.8562, 0.2182, 0.9768], ["N", 0.7984, 0.4039, 0.0], ["O", 0.9117, 0.8574, 0.385], ["Nb", 0.6861, 0.5272, 0.6158], ["O", 0.0931, 0.9869, 0.3841], ["Ti", 0.8735, 0.3697, 0.507], ["Ti", 0.3817, 0.5632, 0.6409], ["O", 0.3671, 0.4752, 0.5203], ["O", 0.3031, 0.1715, 0.2105], ["O", 0.7966, 0.801, 0.127], ["O", 0.6934, 0.9421, 0.5047]]}, "structure_after_r2scan": {"lattice_angstrom": [[11.827, -0.03, -0.297], [-0.03, 12.007, 0.019], [-0.297, 0.019, 11.98]], "sites_fractional": [["Ti", 0.8154, 0.3918, 0.157], ["Nb", 0.7742, 0.8071, 0.4747], ["Ti", 0.1683, 0.4844, 0.7953], ["N", 0.9675, 0.283, 0.6249], ["Nb", 0.7247, 0.1021, 0.452], ["O", 0.5492, 0.7037, 0.1786], ["Nb", 0.8137, 0.924, 0.2393], ["O", 0.7234, 0.6733, 0.5464], ["N", 0.1095, 0.8312, 0.7306], ["O", 0.1651, 0.3268, 0.7565], ["O", 0.1231, 0.9508, 0.9035], ["Nb", 0.0857, 0.3564, 0.298], ["O", 0.6831, 0.186, 0.992], ["O", 0.8074, 0.2409, 0.4525], ["O", 0.9384, 0.6996, 0.8563], ["O", 0.225, 0.4352, 0.3302], ["O", 0.5975, 0.1944, 0.5299], ["O", 0.7722, 0.1064, 0.622], ["Nb", 0.6905, 0.5065, 0.9347], ["Nb", 0.1158, 0.347, 0.5833], ["Nb", 0.9118, 0.5653, 0.7562], ["Nb", 0.0703, 0.4177, 0.0444], ["O", 0.1546, 0.641, 0.8108], ["N", 0.5525, 0.4078, 0.9076], ["Ti", 0.1372, 0.699, 0.6471], ["N", 0.7491, 0.5549, 0.7868], ["N", 0.9939, 0.8293, 0.0112], ["Nb", 0.4696, 0.1482, 0.421], ["Nb", 0.3899, 0.4543, 0.9379], ["O", 0.1608, 0.9977, 0.1485], ["N", 0.4902, 0.5046, 0.3117], ["O", 0.0748, 0.5787, 0.0643], ["N", 0.7682, 0.5391, 0.2484], ["O", 0.4241, 0.5957, 0.9866], ["O", 0.3155, 0.6303, 0.19], ["O", 0.9232, 0.0793, 0.9826], ["O", 0.9879, 0.2982, 0.9725], ["Nb", 0.1835, 0.0764, 0.2892], ["O", 0.2961, 0.6803, 0.6305], ["Nb", 0.6512, 0.4544, 0.32], ["Nb", 0.9258, 0.1539, 0.7002], ["O", 0.9912, 0.0226, 0.6229], ["N", 0.2637, 0.0897, 0.7508], ["O", 0.4286, 0.2913, 0.3844], ["N", 0.5562, 0.1736, 0.7846], ["Nb", 0.6614, 0.2174, 0.6866], ["Nb", 0.5342, 0.2461, 0.9226], ["O", 0.2033, 0.1775, 0.9959], ["N", 0.5007, 0.1963, 0.0926], ["O", 0.8308, 0.2292, 0.1343], ["O", 0.729, 0.7854, 0.3107], ["Nb", 0.1235, 0.0004, 0.7417], ["O", 0.7658, 0.8792, 0.8848], ["O", 0.8951, 0.8373, 0.5756], ["O", 0.1543, 0.4976, 0.6342], ["N", 0.592, 0.1131, 0.3304], ["O", 0.8075, 0.2132, 0.8049], ["O", 0.1826, 0.9764, 0.579], ["N", 0.3693, 0.27, 0.9105], ["N", 0.9768, 0.4106, 0.1824], ["O", 0.9876, 0.6444, 0.6485], ["Nb", 0.457, 0.5603, 0.1544], ["O", 0.1077, 0.7722, 0.5073], ["O", 0.1191, 0.7655, 0.231], ["Nb", 0.0283, 0.9016, 0.4997], ["Nb", 0.3329, 0.249, 0.0856], ["Nb", 0.6473, 0.1739, 0.1659], ["N", 0.0513, 0.1339, 0.8008], ["O", 0.706, 0.0179, 0.1651], ["N", 0.0159, 0.3878, 0.4435], ["O", 0.9418, 0.9694, 0.1733], ["O", 0.6063, 0.5197, 0.1052], ["O", 0.2119, 0.4423, 0.9429], ["Nb", 0.0953, 0.7783, 0.8856], ["Ti", 0.3705, 0.4321, 0.3838], ["Nb", 0.1782, 0.6876, 0.1294], ["O", 0.8211, 0.0531, 0.349], ["O", 0.5367, 0.5726, 0.6426], ["N", 0.2223, 0.2405, 0.5458], ["O", 0.6572, 0.3692, 0.6774], ["O", 0.8586, 0.4739, 0.6261], ["N", 0.0946, 0.2015, 0.2944], ["N", 0.7266, 0.652, 0.0018], ["O", 0.2164, 0.7654, 0.9953], ["O", 0.0106, 0.4745, 0.8417], ["N", 0.679, 0.3216, 0.2384], ["Nb", 0.0379, 0.9779, 0.0445], ["Nb", 0.7, 0.6691, 0.1657], ["Nb", 0.2848, 0.0986, 0.5858], ["Ti", 0.2196, 0.2088, 0.849], ["N", 0.7087, 0.4471, 0.4723], ["O", 0.3372, 0.4941, 0.7777], ["O", 0.4385, 0.0805, 0.5696], ["O", 0.3118, 0.0774, 0.4037], ["N", 0.3891, 0.4097, 0.0988], ["O", 0.1784, 0.3478, 0.1338], ["Nb", 0.8326, 0.7755, 0.9602], ["Nb", 0.8494, 0.2164, 0.9747], ["N", 0.7945, 0.4051, 0.001], ["O", 0.9074, 0.8636, 0.3805], ["Nb", 0.686, 0.5269, 0.6136], ["O", 0.0914, 0.9843, 0.3794], ["Ti", 0.8714, 0.3685, 0.5065], ["Ti", 0.3813, 0.5601, 0.6454], ["O", 0.3615, 0.4689, 0.5265], ["O", 0.3082, 0.1625, 0.209], ["O", 0.8012, 0.8024, 0.1232], ["O", 0.6932, 0.9369, 0.4906]]}, "run_times": ["r²SCAN and HSE06 on the channel's crystal in our DFT code (8 atoms): 8 s on 16 vCPUs (Intel Xeon).", "melt, quench and vibrations of the glass with PET-MAD, 6 runs (108 atoms): 1,776 to 2,561 s each on 4 vCPUs (AMD EPYC).", "r²SCAN relaxation of the glass in our DFT code, 6 runs (108 atoms): 323 to 828 s each on 16 vCPUs (AMD EPYC, Intel Xeon).", "levels of the glass in our DFT code, once with HSE06 and twice with dielectric-dependent PBE0, 6 runs (108 atoms): 429 to 941 s each on 16 vCPUs (AMD EPYC, Intel Xeon).", "melt and quench of the insulator on the channel with PET-MAD, 10 runs (271 atoms): 695 to 1,587 s each on 16 vCPUs (AMD EPYC, Intel Xeon).", "r²SCAN relaxation of the stack in our DFT code, 10 runs (367 atoms): 182 to 690 s each on 16 vCPUs (AMD EPYC, Intel Xeon)."]}